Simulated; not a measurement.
{"formula": "BaAl4O7", "space_group": "Pmn2_1", "property": "point defect", "of": {"defect": "Si on Al's site", "site": ["Al", "4b", 0.1188, 0.6794, 0.4802]}, "method": {"name": "DD-RSH-CAM supercell at one k-point, with the atoms held where r²SCAN left them after a search in PBEsol, and corrected for its size", "program": "VASP 6.6.1, with our DFT code for the band gap and the permittivities, and pydefect 0.10.1 for the correction", "known_error": "Seventeen donors' levels were 0.19 eV from measured ones on average, but the six deeper than 0.1 eV were 0.4 off and the worst 1.7."}, "notes": ["Only the nearest neighbours are listed, so longer bonds may be left out.", "In our tests on nine oxides of Zn, Cd or main-group metals, DD-RSH-CAM's gap was always wider than the measured one, by 0.7 eV on average. So this gap may be too wide, and levels may lie nearer one edge or both than is given.", "The remaining notes are on the crystal's structure and ground state.", "The gap in r²SCAN is typically 20 to 30% too narrow, by our tests."], "caution": "Some of these results are doubtful; see the notes after them.", "structure": {"cell": {"a": 12.823, "b": 5.151, "c": 4.902}, "sites": [["Ba", "2a", 0, 0.1774, 0], ["Al", "4b", 0.1188, 0.6794, 0.4802], ["Al", "4b", 0.2495, 0.1781, 0.4708], ["O", "2a", 0, 0.7966, 0.3668], ["O", "4b", 0.1324, 0.735, 0.8288], ["O", "4b", 0.1365, 0.3515, 0.4076], ["O", "4b", 0.2232, 0.8641, 0.3259]], "relaxed_in": "r²SCAN", "starting_structure": "a calculated one from the Alexandria database"}, "values": {"host_band_gap_eV": 8.38, "stable_charges": [1, -1], "transition_levels": [{"charges": "+1/-1", "above_valence_band_eV": 7.48, "below_conduction_band_eV": 0.9}]}, "ground_state": {"method": "r²SCAN", "program": "our DFT code", "energy_above_hull_meV_per_atom": 38, "magnetic_order": "none"}, "notes_on_the_results": {"notes": ["Charges from +1 to −1 were calculated, in a supercell of 96 atoms whose images lie 10.3 Å apart. There, at one mean-value k-point, away from Γ, VASP relaxed 13 defect structures with PBEsol, and then, with r²SCAN, the best at each charge that the defect held. A relaxation stops, often at its first step in the second functional, once it is predicted to gain under 4 meV more in the first or 8 meV in the second, and that gain is counted. One that runs out of steps may have up to 50 meV left. The size correction (after Kumagai and Oba) uses a static permittivity of 9.0 to 12.8 by axis. Of two sites it is on the one that is lowest at a charge of +1, by 0.39 eV in PBEsol. Its other charges were started only there, and on another site its levels may differ.", "VASP then ran DD-RSH-CAM on three of the defect's structures and on the perfect cell, with the atoms held. Those are the states that were stable in r²SCAN or might become so, and the hybrid hasn't tested any other charge. The valence-band top is the perfect cell's highest level, moved by r²SCAN's step from its k-point to the true top, and the gap of 8.4 eV is DD-RSH-CAM's by our DFT code. DD-RSH-CAM's share of exact exchange falls from 100% at short range to 36% at long range, which is the inverse of the crystal's electronic permittivity, and is half way between at 0.4 Å.", "As the Fermi level rises through the gap, the defect's charge goes from +1 to −1. (+1/−1) lies 7.48 eV above the valence-band top and 0.90 eV below the conduction-band bottom. It takes more than one electron at once (negative U), and there the charge 0 lies 0.85 eV higher by a hydrogen-like estimate.", "Counting from the valence-band top, the study from r²SCAN's energies, in HSE06's gap of 6.1 eV, has (+1/−1) at 5.70 eV. That puts (+1/−1) 0.36 eV below HSE06's conduction-band bottom.", "At a charge of +1, it has 4 O at 1.61 to 1.68 Å, where Al had 4 O at 1.73 to 1.81 Å. At a charge of −1, it has 3 O at 1.67 to 1.70 Å, where Al had 4 O at 1.73 to 1.81 Å (of which 1 O is now 3.20 Å away), and lies 0.3 Å off the site, and one O atom has moved 1.6 Å away from the defect's site.", "At a charge of −1, DD-RSH-CAM leaves a force of 0.7 eV/Å, net of any in the perfect cell, on an atom, so that state might gain up to some tenths of an eV by relaxing.", "The remaining notes are on the crystal's structure and ground state.", "Another structure of this formula, one built by analogy with a form of SrAl₄O₇, in space group C2/c, lies 21 meV per atom below the crystal."]}, "run_times": {"this_property": ["Our DFT code, r²SCAN DFPT permittivity and Born charges with their ground state (24 atoms, 32 k-points, further k-points of its own for the field's response): 19 s on 16 vCPUs (AMD EPYC).", "Our DFT code, RPA@r²SCAN dielectric matrix at one q-point with its ground state (24 atoms, 4 k-points, 1,351 empty bands, 150 eV screening cutoff): 1.8 min on 16 vCPUs (Intel Xeon).", "Our DFT code, DD-RSH-CAM single point (24 atoms, 18 k-points): 69 s on 16 vCPUs (Intel Xeon).", "Our DFT code, r²SCAN single point (24 atoms, 32 k-points): 23 s on 4 vCPUs (AMD EPYC).", "Our DFT code, HSE06 single point (24 atoms, 18 k-points): 61 s on 16 vCPUs (AMD EPYC).", "Our DFT code, r²SCAN single point with band energies (24 atoms, 64 k-points, bands at 4 k-points): 34 s on 4 vCPUs (AMD EPYC).", "Our DFT code, r²SCAN DFPT Γ-point phonons, permittivity and Born charges with their ground state (24 atoms, 32 k-points, further k-points of its own for the field's response): 64 s on 16 vCPUs (AMD EPYC).", "pydefect, finite-size charge corrections, 14 runs: 2 to 3 s each on 4 vCPUs, summing to 38 s.", "Its runs, timed or not, include those on the perfect crystal, and the semilocal search for the defect's structures."]}}